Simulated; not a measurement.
{"formula": "CaMg2Au4", "space_group": "I4/mmm", "property": "electron–phonon coupling and superconductivity", "method": {"name": "Harmonic phonons and their coupling to the electrons by linear response in r²SCAN, without spin–orbit coupling, and then the isotropic Eliashberg equations, with an assumed μ* of 0.13, the conventional value (arXiv:cond-mat/9604124), which we take at the phonons' root mean square energy", "program": "dft", "known_error": "In our tests on 39 superconductors it gave 0.3 to 5.5 times the measured transition temperature, and typically 1.3 times, on 20 its λ was typically 1.5 times the value inferred from experiment, and a few metals that hardly superconduct, or don't, got transitions of up to 12 K."}, "notes": ["The mesh of phonons stands for a supercell 11 Å wide. The electrons' smearing of 0.4 eV, with which the phonons were calculated, can hide a weak charge-density wave. For the sums over the Fermi surface, the phonons and their coupling were interpolated onto a much denser mesh.", "Spin–orbit coupling is left out, which may matter with Au.", "A transition temperature of zero means that none was found down to 0.1 K."], "structure": {"cell": {"a": 7.003, "c": 5.591}, "sites": [["Ca", "2a", 0, 0, 0], ["Mg", "4d", 0, 0.5, 0.25], ["Au", "8h", 0.2997, 0.2997, 0]], "relaxed_in": "r²SCAN", "starting_structure": "a calculated one from the Alexandria database"}, "values": {"electron_phonon_coupling_lambda": 0.28, "lambda_by_the_element_that_moves": {"Ca": 0.03, "Mg": 0.04, "Au": 0.21}, "three_lowest_branches_share_of_lambda_percent": 31, "most_strongly_coupled_share_of_the_zone_that_gives_half_of_lambda_percent": 41, "superconducting_temperature_K": 0.0, "superconducting_temperature_at_other_mu_star_K": {"0.10": 0, "0.16": 0}, "superconducting_temperature_anisotropic_K": 0.0, "sommerfeld_coefficient_with_phonon_enhancement_mJ_per_K2_per_mol_of_formula_units": 6.0, "states_of_both_spins_at_fermi_level_per_eV_per_atom": 0.29, "plasma_energy_eV": 5.4, "root_mean_square_fermi_speed_1e6_m_per_s": 0.88, "coupling_weighted_logarithmic_mean_phonon_energy_meV": 9.2, "coupling_weighted_root_mean_square_phonon_energy_meV": 14, "lambda_times_mean_square_phonon_energy_meV2": 57, "phonon_energy_below_which_half_of_lambda_lies_meV": 7.8, "highest_phonon_energy_meV": 47}, "ground_state": {"method": "r²SCAN", "program": "dft", "energy_above_hull_meV_per_atom": 5, "magnetic_order": "none"}, "notes_on_the_results": {"notes": ["With an eighth of the points on the mesh for the Fermi surface, λ comes out within 1%. The full mesh's density of states is within 3% of the converged one. The phonons' own mesh wasn't refined."]}, "run_times": {"this_property": ["r²SCAN single point, 2 runs (7 atoms): 11 s (4×4×4 k-mesh) and 23 s (9×9×9 k-mesh) on 4 vCPUs (Intel Xeon).", "r²SCAN relaxation (7 atoms, 7×7×7 k-mesh, 2 steps): 18 s on 4 vCPUs (Intel Xeon).", "r²SCAN DFPT electron–phonon coupling with its ground state, Boltzmann resistivity and Eliashberg equations (7 atoms, 6×6×6 k-mesh, 2×2×2 q-mesh, 16×16×16 fine k- and q-mesh): 12 min on 16 vCPUs (Intel Xeon).", "Together these used 3.3 vCPU-hours."]}}